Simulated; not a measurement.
{"formula": "BiSeCl", "space_group": "Pnma", "property": "electronic permittivity and Born charges", "method": {"name": "HSE06 perturbation theory, with the ions held, on the structure from r²SCAN+rVV10", "program": "dft", "known_error": "In our tests of HSE06 on 19 crystals without moments, the electronic permittivity was typically 2% from the measured one, and at worst 35% too low."}, "notes": ["The indices and the reflectance, at normal incidence, hold well below the gap and above the vibrations, and the polarisability is by Clausius and Mossotti's relation. A single permittivity is a mean over directions, and the single index and the reflectance follow from the mean electronic permittivity. The principal indices are listed lowest first, and the birefringence is their spread.", "Tensors have x along a and y in the plane of a and b, and a Born tensor is that of the atom at its site's listed position, with a row for each direction of the field.", "The structure's stability wasn't tested in HSE06.", "The values leave out spin–orbit coupling.", "The remaining notes are on the crystal's structure and ground state.", "Without spin–orbit coupling, the gap in r²SCAN+rVV10 of a compound of Pb, Bi or Po can be far wider than the real one, as it is in PbTe and Bi₂Te₃.", "With spin–orbit coupling a gap in r²SCAN+rVV10 is usually too narrow, so it needn't be nearer the real one than the gap without."], "caution": "Some of these results are doubtful; see the notes after them.", "structure": {"cell": {"a": 8.21, "b": 4.203, "c": 9.238}, "sites": [["Bi", "4c", 0.1891, 0.25, 0.0913], ["Se", "4c", 0.0291, 0.25, 0.83], ["Cl", "4c", 0.148, 0.25, 0.4324]], "relaxed_in": "r²SCAN+rVV10", "starting_structure": "a calculated one from the Materials Project"}, "values": {"electronic_permittivity": 7.77, "refractive_index": 2.79, "principal_refractive_indices": [2.61, 2.642, 3.086], "birefringence": 0.476, "reflectance_below_the_gap": 0.223, "electronic_polarisability_Å3_per_formula_unit": 13.2, "electronic_permittivity_tensor": [[6.81, 0, 0], [0, 9.52, 0], [0, 0, 6.98]], "born_charges_e": [{"site": "Bi", "mean": 4.4, "tensor": [[3.49, 0, 0.54], [0, 5.99, 0], [0.12, 0, 3.72]]}, {"site": "Se", "mean": -2.04, "tensor": [[-1.74, 0, -0.23], [0, -2.94, 0], [0.07, 0, -1.44]]}, {"site": "Cl", "mean": -2.36, "tensor": [[-1.76, 0, -1.16], [0, -3.04, 0], [-0.54, 0, -2.28]]}]}, "ground_state": {"method": "r²SCAN+rVV10", "program": "dft", "energy_above_hull_meV_per_atom": 0, "magnetic_order": "none"}, "notes_on_the_results": {"notes": ["Those differ slightly, which adds to the error of any difference between the runs, and can by itself fail a check.", "The field's first k-mesh was too coarse, so HSE06's response is from a finer one."]}, "run_times": {"this_property": ["HSE06 single point (12 atoms, 16 k-points): 14 s on 16 vCPUs (AMD EPYC).", "HSE06 DFPT permittivity and Born charges with their ground state (12 atoms, 16 k-points): 16 min on 16 vCPUs (AMD EPYC).", "r²SCAN DFPT permittivity and Born charges with their ground state (12 atoms, 16 k-points): 2.0 min on 4 vCPUs (AMD EPYC).", "r²SCAN DFPT permittivity and Born charges with their ground state (12 atoms, 60 k-points, further k-points of its own for the field's response): 29 s on 16 vCPUs (AMD EPYC).", "HSE06 DFPT permittivity and Born charges with their ground state (12 atoms, 72 k-points, further k-points of its own for the field's response): 2.4 min on 32 vCPUs (AMD EPYC).", "Together these used 5.8 vCPU-hours."]}}